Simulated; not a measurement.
{"formula": "Pb3MnBr8", "space_group": "C222", "property": "refractive index and optical absorption", "method": {"name": "r²SCAN+U+rVV10 by independent particles, moved to HSE06's gap, without excitons, local fields, phonons or spin–orbit coupling", "program": "dft", "known_error": "We have no test on magnets, and in our tests on 54 other crystals with direct gaps over 1.2 eV, it missed the refractive index measured below the gap by 3% on average."}, "notes": ["In a magnet one shift for all transitions is crude, and those within an ion's own shell, which colour many such crystals, are missing. If p, d or f levels of Pb form a band edge, spin–orbit coupling mixes them, which can shrink the spread between polarisations.", "The onsets share the error of HSE06's gap. In our tests on 44 magnetic insulators of 3d metals, HSE06 missed the measured gap, mostly an edge of absorption, by 0.7 eV on average, and was usually too wide.", "Coordinates of k are in the reciprocal axes of the conventional cell.", "The remaining notes are on the crystal's structure and ground state.", "In our tests on five chlorides and bromides, the gap in r²SCAN with a U was up to 1.5 eV too narrow.", "With spin–orbit coupling a gap in r²SCAN+U+rVV10 is usually too narrow, so it needn't be nearer the real one than the gap without.", "r²SCAN+U+rVV10 can choose the wrong magnetic order, or give one to a crystal that really has none."], "caution": "Some of these results are doubtful; see the notes after them.", "structure": {"cell": {"a": 8.373, "b": 11.845, "c": 8.491}, "sites": [["Pb", "2a", 0, 0, 0], ["Pb", "4k", 0.25, 0.25, 0.746], ["Mn", "2d", 0, 0, 0.5], ["Br", "4g", 0, 0.2565, 0], ["Br", "4h", 0, 0.2276, 0.5], ["Br", "8l", 0.2335, -0.004, 0.7253]], "relaxed_in": "r²SCAN+U+rVV10 (U = 1.7 eV on Mn)", "starting_structure": "a calculated one from the Alexandria database"}, "values": {"refractive_index_at_long_wavelengths": 2.17, "electronic_permittivity": 4.69, "refractive_index_at_589_nm": 2.3, "refractive_index_at_589_nm_by_polarisation": {"along a": 2.32, "along b": 2.21, "along c": 2.39}, "birefringence_at_long_wavelengths": 0.114, "birefringence_at_589_nm": 0.182, "abbe_number": 9.8, "onset_of_direct_absorption_at_1_per_μm_eV": 2.94, "onset_above_band_gap_eV": 0.08, "onset_of_direct_absorption_at_10_per_μm_eV": 3.23, "direct_absorption_at_589_nm_per_μm": 0, "efficiency_of_an_ideal_solar_cell_0.5_μm_thick_by_direct_absorption_percent": 5.2}, "ground_state": {"method": "r²SCAN+U+rVV10", "program": "dft", "energy_above_hull_meV_per_atom": 60, "magnetic_order": "ferromagnetic", "kind_of_order_is_decided_in_this_method": false}, "notes_on_the_results": {"notes": ["Every transition is moved up by 0.34 eV, which makes the least direct gap 2.90 eV, as in HSE06. The band gap in HSE06 is 2.86 eV, and without phonons nothing is absorbed between the two.", "The transition across r²SCAN+U+rVV10's least direct gap, at the zone-boundary point k = (0, 1, 0), is allowed: its Kane energy 2|p|²/m is 2.94 eV, as a mean over polarisations (0.00 along a, 0.00 along b and 8.8 along c). Another strong transition lies only 0.08 eV higher, and isn't counted.", "Some polarisation reaches 1 per μm at 2.92 eV, and at 3.60 eV all of them do, a spread of 0.68 eV. By axis, it is first reached at 2.93 eV along a, 3.60 eV along b and 2.92 eV along c.", "Up to 10 eV, the mean ε₂, smoothed by 0.1 eV, has a peak of 7.9 at 5.7 eV.", "Sunlight (AM1.5G) offers 2.7 mA/cm² above the band gap of 2.86 eV, of which a film 500 nm thick on a mirror, with no reflection at its front, absorbs 2.2. With only the radiative loss of a perfect absorber with that gap, a film's efficiency would be 5.2%.", "Spin–orbit coupling, which is left out, narrows the band gap by an estimated 0.79 eV, and may move the onsets by as much. The Abbe number would be lower, with the edge so near to blue light. A solar cell's efficiency could be far from this one.", "The remaining notes are on the crystal's structure and ground state.", "The magnetic order is undecided, since the lowest states are too close to rank with confidence. The spins lie 7.3 Å or more apart and hardly couple, so they would be paramagnetic at all but the lowest temperatures."]}, "run_times": {"this_property": ["HSE06 single point with band energies (12 atoms, 3×3×3 k-mesh, bands at 3 k-points, spin-polarised): 22 s on 16 vCPUs (AMD EPYC).", "PBEsol+U single point (12 atoms, 8 k-points, spin-polarised): 7 s on 4 vCPUs (Intel Xeon).", "HSE06 single point (12 atoms, 3×3×3 k-mesh, spin-polarised): 32 s on 16 vCPUs (Intel Xeon).", "r²SCAN+U+rVV10 single point with independent-particle optics (12 atoms, 128 k-points, 64-point k-mesh for the optics, 136 bands, k·p interpolation between the k-points, spin-polarised): 90 s on 16 vCPUs (Intel Xeon).", "r²SCAN+U+rVV10 single point with independent-particle optics (12 atoms, 128 k-points, 1 k-point for the optics, 35 empty bands, spin-polarised): 59 s on 16 vCPUs (Intel Xeon).", "Together these used 55 vCPU-minutes."]}}